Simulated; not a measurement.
{"material": "amorphous Si₄₈C₂₄B₁₇N₁₁ at 2.721 g/cm³", "nominal_atomic_percent": {"B": 17.0, "C": 24.0, "N": 11.0, "Si": 48.0}, "how_its_cells_were_made": "Learned potentials (NEPs) cooled 6 melts of about 100 atoms (starting temperature 3600 to 4000 K) at 7.8 to 33 K/ps, at the stated density. Of several coolings of each, the amorphous one of lowest energy was annealed by the learned potential PET-MAD. The amorphous ones were 6 from NEP89. VASP, in r²SCAN+rVV10 without spin, then relaxed each glass's atoms at 0 K. Springs hindered gas molecules from forming while it was hot. The density is an input. So fast a quench leaves far more dangling bonds than a real film has, and the composition may really crystallise or unmix.", "cells": 6, "density": {"method": "It's an input.", "g_per_cm3": 2.72}, "pressure": {"method": "The static pressure at that density, in r²SCAN+rVV10 by our DFT code.", "known_error": "It was within 1.5 GPa of VASP's in 19 films. It depends on the quench, and isn't a prediction of a deposited film's stress.", "gpa": -0.9}, "thermal_conductivity": {"method": "Calculated by the harmonic theory of Allen and Feldman, in r²SCAN+rVV10 without spin, by our plane-wave PAW DFT code. That relaxed each cell's atoms again at its volume, to 0.003 eV/Å, and found its force constants by perturbation theory, at 500 eV and the k-point (¼, ¼, ¼). They were interpolated to 4×4×4 wavevectors, with the long-ranged forces of the Born charges. Those forces are left out in cells 2, 3, 4, 5 and 6, where the filled and empty levels at that k-point, which may be a defect's, lie within 0.5 eV, and the levels there are smeared by 0.05 eV. A mode's diffusivity sums its couplings to the others by the heat flux, and we gave that sum's delta function a Gaussian's standard deviation of 1.6 meV, which is four spacings of the lower half of the modes. The modes have Bose–Einstein statistics, and the structure is frozen at every temperature. Anharmonicity, the long free paths of sound waves, any electrons' heat and a film's interfaces are left out.", "known_error": "It failed its check, and can read far too low. For 17 films of silicon nitride, silicon and carbon at room temperature, it gave a median 0.7 of the measured value, and 0.4 to 1.0 for eight in ten. It told them apart no better than one constant does. Hydrogenated silicon came out at a third of the measured value, and a bulk diamond-like carbon at under a tenth. Three carbon films read 0.8 to 1.5 at room temperature, and 0.4 to 0.9 at 100 K.", "numerical_tests": "In tests on ten networks' cells, more k-points moved the value at 300 K by 1% or less, and the Born charges' forces by up to 3%. Twice the atoms raised silicon's by 11%. VASP's force constants, with our own sum, agreed within about 1% in one cell.", "cautions": ["Some of these results are doubtful; see the notes after them."], "at_300_k_w_per_m_k": 1.06, "its_standard_error_over_the_cells": 0.01, "by_cell_at_300_k_w_per_m_k": {"1": 1.08, "2": 1.06, "3": 1.07, "4": 1.01, "5": 1.09, "6": 1.03}, "thermal_diffusivity_at_300_k_mm2_per_s": 0.501, "by_temperature_w_per_m_k": {"100 K": 0.466, "150 K": 0.708, "200 K": 0.872, "250 K": 0.983, "300 K": 1.06, "400 K": 1.15, "500 K": 1.2, "600 K": 1.23}, "notes_on_the_results": {"cautions": ["In cell 1, halving or doubling the Gaussian changes the value at 300 K by 10%.", "In every cell, halving or doubling the Gaussian changes the value at 100 K by 14 to 22%."]}}, "minimum_thermal_conductivity": {"method": "Cahill and Pohl's formula, for comparison, with the speeds of sound from Voigt's averages of VASP's r²SCAN+rVV10 elastic constants. For those a learned potential proposed how the ions follow a strain.", "known_error": "For 17 films, the value at 300 K was a median 0.75 of the measured one, and 0.55 to 1.5 for eight in ten. It told them apart no better than one constant does.", "longitudinal_and_transverse_speeds_km_per_s": [9.75, 5.72], "at_300_k_w_per_m_k": 1.5, "at_high_temperature_w_per_m_k": 2.2}, "thermodynamics": {"method": "Our harmonic sums over the same r²SCAN+rVV10 modes of our DFT code, at constant volume.", "known_error": "They weren't checked against measurements. They leave out anharmonicity, expansion, the glass transition and the configurational entropy.", "heat_capacity_j_per_g_k": {"100 K": 0.207, "150 K": 0.382, "200 K": 0.539, "250 K": 0.67, "300 K": 0.776, "400 K": 0.928, "500 K": 1.02, "600 K": 1.09}, "vibrational_entropy_at_300_k_j_per_k_and_mole_of_atoms": 12.1, "zero_point_energy_mev_per_atom": 97.7}, "vibrations": {"method": "Our sums over the same harmonic r²SCAN+rVV10 modes and Allen–Feldman diffusivities of our DFT code, with the cells pooled. A participation ratio is 1 where all atoms share a mode's energy equally.", "known_error": "They weren't checked against measurements. In four cells of various glasses, VASP's wavenumbers agreed within about 5 cm⁻¹ (root mean square). So small a cell describes the lowest band poorly, and overstates a localised mode's participation ratio.", "columns": ["per cent of the modes", "their mean diffusivity in mm²/s", "per cent of the conductivity at 300 K", "their mean participation ratio at Γ", "per cent of the infrared intensity at Γ, by the Born charges of cell 1"], "by_wavenumber_per_cm": {"0 to 100": [1.1, 2.593, 9.3, 0.1, 0.0], "100 to 200": [9.7, 0.858, 25.8, 0.32, 1.3], "200 to 300": [14.0, 0.668, 27.0, 0.42, 1.7], "300 to 400": [14.2, 0.52, 19.2, 0.43, 2.4], "400 to 500": [13.3, 0.362, 10.8, 0.4, 4.8], "500 to 600": [10.5, 0.23, 4.6, 0.32, 7.4], "600 to 700": [9.0, 0.118, 1.6, 0.23, 9.1], "700 to 800": [8.8, 0.079, 0.9, 0.16, 12.0], "800 to 900": [8.7, 0.069, 0.6, 0.13, 22.2], "900 to 1000": [5.6, 0.051, 0.2, 0.1, 18.3], "1000 to 1100": [3.0, 0.029, 0.0, 0.07, 12.7], "1100 to 1200": [1.4, 0.008, 0.0, 0.04, 3.5], "1200 to 1300": [0.3, 0.001, 0.0, 0.03, 1.7], "1300 to 1400": [0.1, 0.0, 0.0, 0.03, 0.0], "1400 to 1500": [0.2, 0.004, 0.0, 0.03, 0.0], "1500 to 1600": [0.1, 0.004, 0.0, 0.02, 2.6]}}, "run_times": ["r²SCAN+rVV10 relaxation, perturbation theory with a field and Allen–Feldman sums in our DFT code (100 atoms): 633 s on 16 vCPUs (AMD EPYC).", "r²SCAN+rVV10 relaxation, perturbation theory and Allen–Feldman sums in our DFT code, 5 runs (100 atoms): 437 to 497 s each on 16 vCPUs (AMD EPYC)."]}